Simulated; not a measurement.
{"formula": "C5H4Br2S4", "space_group": "P2_1/c", "property": "orbital make-up of the electronic states", "method": {"name": "r²SCAN+rVV10, with Löwdin's projections of the states", "program": "our DFT code", "known_error": "In our tests on 61 crystals, our DFT code and VASP agreed within 0.05 eV on a centre and 1 point on a share nine times in ten, but another choice of orbitals often changes a share by 10 to 60% of itself, and typically moves a centre by 0.1 eV, or by 0.3 for an early metal's d and 0.7 for a metal's p."}, "notes": ["Our DFT code projects the states on free atoms' orbitals, made orthogonal by Löwdin's method, and our own script averages over energy, so counts and shares are approximate.", "A shell's centre is the mean energy of the middle 80% of its filled states, over all its element's atoms, and its marks are the means around their 10% and 90% points. Its count includes its share of the bonds, so a formally empty shell has one too.", "Energies are from the valence-band top, and states are counted down to −12 eV, or −17 for C 2p, S 3p and Br 4p. A shell may have gaps between its marks, so its centre is a mean and needn't be a level. Weight in a distant band can pull a mark far out, and the centre too.", "The shares of the highest filled and the lowest empty state are means over any states that are degenerate with them. Those within 0.3 eV can differ, since a flatter band nearby can outweigh that state.", "The rest of the states lies in shells that aren't named, such as most elements' outer s, or in no orbital, as between the atoms.", "These states are calculated without spin–orbit coupling, which would split Br 4p.", "The remaining notes are on the crystal's structure and ground state.", "In a crystal of molecules, the gap in r²SCAN+rVV10 was typically 35 to 45% narrower than by G₀W₀ in our tests."], "structure": {"cell": {"a": 4.686, "b": 19.839, "c": 10.661, "beta": 96.66}, "sites": [["C", "4e", 0.0238, 0.0599, 0.1462], ["C", "4e", 0.0324, 0.1125, 0.3863], ["C", "4e", 0.0672, 0.1792, 0.4121], ["C", "4e", 0.1219, 0.1249, 0.0931], ["C", "4e", 0.4381, 0.1204, 0.578], ["H", "4e", 0.0572, 0.6558, 0.4478], ["H", "4e", 0.1151, 0.5314, 0.4239], ["H", "4e", 0.2012, 0.0276, 0.185], ["H", "4e", 0.2653, 0.1535, 0.161], ["S", "4e", 0.2095, 0.5763, 0.2312], ["S", "4e", 0.2526, 0.0596, 0.4862], ["S", "4e", 0.3004, 0.6048, 0.8078], ["S", "4e", 0.3195, 0.2012, 0.5367], ["Br", "4e", 0.1214, 0.7509, 0.1786], ["Br", "4e", 0.3491, 0.1057, 0.9522]], "relaxed_in": "r²SCAN+rVV10", "starting_structure": "a measured one from the Crystallography Open Database"}, "values": {"filled_shells": {"C 2p": {"electrons_per_atom": 3.2, "centre_eV": null, "lower_mark_eV": null, "upper_mark_eV": -2.6}, "H 1s": {"electrons_per_atom": 0.7, "centre_eV": -5.9, "lower_mark_eV": -10.5, "upper_mark_eV": -2.9}, "S 3p": {"electrons_per_atom": 4.0, "centre_eV": -3.34, "lower_mark_eV": null, "upper_mark_eV": -0.3}, "Br 4p": {"electrons_per_atom": 5.1, "centre_eV": -2.61, "lower_mark_eV": -6.1, "upper_mark_eV": -1.3}}, "shares_within_0.3_eV_of_the_valence_band_top_percent": {"S 3p": 74, "C 2p": 16, "Br 4p": 7, "the rest": 2}, "shares_within_0.3_eV_of_the_conduction_band_bottom_percent": {"S 3p": 46, "C 2p": 43, "Br 4p": 1, "the rest": 10}, "shares_of_the_highest_filled_state_percent": {"S 3p": 73, "C 2p": 19, "Br 4p": 6, "the rest": 2}, "shares_of_the_lowest_empty_state_percent": {"S 3p": 45, "C 2p": 43, "Br 4p": 1, "the rest": 11}}, "ground_state": {"method": "r²SCAN+rVV10", "program": "our DFT code", "energy_above_hull_meV_per_atom": 208, "magnetic_order": "none"}, "notes_on_the_results": {"notes": ["Part of C 2p lies far down, among the s bands, which pull its lower mark down to −13.6 eV, and can pull its centre too, which comes out at −6.46 eV, so neither is given as a value.", "Part of S 3p lies far down, among the s bands, which pull its lower mark down to −8.6 eV, so that isn't given as a value.", "The remaining notes are on the crystal's structure and ground state.", "Its volume ends 6% smaller than in the measured structure from which it began. The calculation leaves out thermal and zero-point expansion."]}, "run_times": {"this_property": ["Our DFT code, r²SCAN+rVV10 single point with density of states (60 atoms, 54 k-points, 216-point k-mesh for the density of states): 4.6 min on 16 vCPUs (Intel Xeon)."]}}